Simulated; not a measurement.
{"series": "CH3N(CH3)CH2CH2NCH3* → CH3N(CH3)CH2CH2NCH2* + H*, on the clean faces of conductors", "what_changes": "the face", "about": "These values are gathered from the members' own records, and the series may have further members that aren't given here. A pair of members is compared in the methods that have both. The methods disagree on it if two put it in opposite orders, each by more than any stated margin, and it's otherwise too close to tell if one is within that margin. Signs are counted likewise. A percentage is null where the mean size is within the margin. Agreement between methods doesn't show that they're right.", "quantities": [{"quantity": "the reaction's energy, in eV", "methods_and_checks": ["Plane-wave PAW DFT. rev-vdW-DF2 made the structures and vibrations, from starts that learned potentials proposed, and r²SCAN+rVV10, optB88-vdW and RPBE are single points on those structures. optB88-vdW is close kin to rev-vdW-DF2, so their agreement shows little, and RPBE has no dispersion, so it binds large fragments too weakly. A star marks what is adsorbed. Each fragment is alone in its cell on a clean face, where a film that grows is crowded and rough. Energies are electronic, with no zero-point energy unless they say so. Against 9 binding energies of H, O and small molecules on Ru, Rh and Ir, derived from measurements, the mean absolute error was 0.33 eV (29% of the mean size) in rev-vdW-DF2, 0.49 (43%) in r²SCAN+rVV10, 0.33 (29%) in optB88-vdW and 0.29 (25%) in RPBE. In rev-vdW-DF2, all of them were too strong. RPBE's error is mostly that of NH₃ and two alkanes, which it binds too weakly or not at all. In rev-vdW-DF2, 7 differences between them of over 0.2 eV (0.61 on average) were 25% off, and 100% had the right sign. So rev-vdW-DF2 missed our pass mark (0.2 eV and 25%, with differences under 50% off and 85% right in sign). Trends between faces are barely tested. No measured case had a halogen, a precursor or a large ligand, or was on Mo or a compound."], "members": [{"member": "CoSi₂(111)", "rev-vdW-DF2": 0.39, "r²SCAN+rVV10": 0.35, "optB88-vdW": 0.43, "RPBE": 0.43}, {"member": "NiAl(100)", "rev-vdW-DF2": -0.43, "r²SCAN+rVV10": -0.48, "optB88-vdW": -0.5, "RPBE": -0.33}, {"member": "NiSi(111)", "rev-vdW-DF2": -0.25, "r²SCAN+rVV10": -0.48, "optB88-vdW": -0.2, "RPBE": -0.05}, {"member": "Ni₂Al₃(10-11)", "rev-vdW-DF2": -0.13, "r²SCAN+rVV10": -0.12, "optB88-vdW": -0.21, "RPBE": -0.09}], "agreement": {"margin": 0.05, "all methods but RPBE": {"on_each_member's_sign": {"agree": 4, "disagree": 0}, "on_each_pair's_order": {"agree": 4, "disagree": 0, "too_close_to_tell": 2}}, "all methods": {"on_each_member's_sign": {"agree": 3, "disagree": 0, "too_close_to_tell": 1}, "on_each_pair's_order": {"agree": 4, "disagree": 0, "too_close_to_tell": 2}}, "r²SCAN+rVV10 against rev-vdW-DF2": {"on_each_member's_sign": {"agree": 4, "disagree": 0}, "on_each_pair's_order": {"agree": 5, "disagree": 0, "too_close_to_tell": 1}, "mean_difference": -0.0775, "mean_absolute_difference_as_percent_of_the_mean_size": 27.5, "mean_absolute_difference_in_changes_between_members_as_percent_of_their_mean_size": 28.3}, "optB88-vdW against rev-vdW-DF2": {"on_each_member's_sign": {"agree": 4, "disagree": 0}, "on_each_pair's_order": {"agree": 5, "disagree": 0, "too_close_to_tell": 1}, "mean_difference": -0.015, "mean_absolute_difference_as_percent_of_the_mean_size": 20.0, "mean_absolute_difference_in_changes_between_members_as_percent_of_their_mean_size": 19.4}, "RPBE against rev-vdW-DF2": {"on_each_member's_sign": {"agree": 3, "disagree": 0, "too_close_to_tell": 1}, "on_each_pair's_order": {"agree": 5, "disagree": 0, "too_close_to_tell": 1}, "mean_difference": 0.095, "mean_absolute_difference_as_percent_of_the_mean_size": 31.7, "mean_absolute_difference_in_changes_between_members_as_percent_of_their_mean_size": 20.9}}}, {"quantity": "the barrier, as the rise from the reactants to the highest of them, the top and the products, in eV", "methods_and_checks": ["Plane-wave PAW DFT. rev-vdW-DF2 made the structures and vibrations, from starts that learned potentials proposed, and r²SCAN+rVV10, optB88-vdW and RPBE are single points on those structures. optB88-vdW is close kin to rev-vdW-DF2, so their agreement shows little, and RPBE has no dispersion, so it binds large fragments too weakly. A star marks what is adsorbed. Each fragment is alone in its cell on a clean face, where a film that grows is crowded and rough. Energies are electronic, with no zero-point energy unless they say so. Against 15 barriers of small molecules on Ru, Rh, Ir and NiAl, derived from measurements (three are those of functionals that match molecular beams, one of them RPBE), the mean absolute error was 0.41 eV (46% of the mean size) in rev-vdW-DF2, 0.50 (55%) in r²SCAN+rVV10, 0.35 (39%) in optB88-vdW and 0.16 (18%) in RPBE. On average rev-vdW-DF2 put the 7 from the gas 0.56 eV (77%) too low, the 5 splittings on the surface 0.29 eV (31%) too low and the 3 recombinations 0.28 eV (22%) too high. In rev-vdW-DF2, 29 differences between them of over 0.2 eV (0.87 on average) were 58% off, and 86% had the right sign. So rev-vdW-DF2 missed our pass mark (0.2 eV and 25%, with differences under 50% off and 85% right in sign). RPBE met it. Trends between faces are barely tested. No measured case had a halogen, a precursor or a large ligand, or was on Mo or a silicide."], "members": [{"member": "CoSi₂(111)", "rev-vdW-DF2": 1.29, "r²SCAN+rVV10": 1.34, "optB88-vdW": 1.32, "RPBE": 1.28}, {"member": "NiAl(100)", "rev-vdW-DF2": 0.95, "r²SCAN+rVV10": 1.03, "optB88-vdW": 0.92, "RPBE": 0.92}, {"member": "NiSi(111)", "rev-vdW-DF2": 0.83, "r²SCAN+rVV10": 0.77, "optB88-vdW": 0.89, "RPBE": 0.94}, {"member": "Ni₂Al₃(10-11)", "rev-vdW-DF2": 1.08, "r²SCAN+rVV10": 1.16, "optB88-vdW": 1.04, "RPBE": 1.06}], "agreement": {"margin": 0.05, "all methods but RPBE": {"on_each_member's_sign": {"agree": 4, "disagree": 0}, "on_each_pair's_order": {"agree": 5, "disagree": 0, "too_close_to_tell": 1}}, "all methods": {"on_each_member's_sign": {"agree": 4, "disagree": 0}, "on_each_pair's_order": {"agree": 5, "disagree": 0, "too_close_to_tell": 1}}, "r²SCAN+rVV10 against rev-vdW-DF2": {"on_each_member's_sign": {"agree": 4, "disagree": 0}, "on_each_pair's_order": {"agree": 6, "disagree": 0}, "mean_difference": 0.0375, "mean_absolute_difference_as_percent_of_the_mean_size": 6.5, "mean_absolute_difference_in_changes_between_members_as_percent_of_their_mean_size": 29.8}, "optB88-vdW against rev-vdW-DF2": {"on_each_member's_sign": {"agree": 4, "disagree": 0}, "on_each_pair's_order": {"agree": 5, "disagree": 0, "too_close_to_tell": 1}, "mean_difference": 0.005, "mean_absolute_difference_as_percent_of_the_mean_size": 3.9, "mean_absolute_difference_in_changes_between_members_as_percent_of_their_mean_size": 23.8}, "RPBE against rev-vdW-DF2": {"on_each_member's_sign": {"agree": 4, "disagree": 0}, "on_each_pair's_order": {"agree": 5, "disagree": 0, "too_close_to_tell": 1}, "mean_difference": 0.0125, "mean_absolute_difference_as_percent_of_the_mean_size": 4.1, "mean_absolute_difference_in_changes_between_members_as_percent_of_their_mean_size": 28.5}}}]}